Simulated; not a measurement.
{"step": "CH3C(CH2)NH2* → CH2C(CH2)NH2* + H*", "face": "Cu(111)", "about": "Part of a network of reactions for the thermal atomic layer deposition of Cu on itself. The slab was cut from the crystal at rev-vdW-DF2's lattice (a = 3.608 Å), and is 6.2 Å thick, with its lowest 50% of atoms held. In rev-vdW-DF2's tests of this slab with Cl, CO and an adatom, a finer k-mesh than the energies' moved an energy of adsorption by up to 0.02 eV (1.4%), a wider cell (where the site was the same) by 0.03 eV (2.2%), and more held layers by 0.04 eV (3.0%), where the percentages are of those energies' mean size.", "method": "Plane-wave PAW DFT in our DFT code. rev-vdW-DF2 made the structures and vibrations, from starts that learned potentials proposed, and r²SCAN+rVV10, optB88-vdW and RPBE are single points on those structures. optB88-vdW is close kin to rev-vdW-DF2, so their agreement shows little, and RPBE has no dispersion, so it binds large fragments too weakly. A star marks what is adsorbed. Each fragment is alone in its cell on a clean face, where a film that grows is crowded and rough. Energies are electronic, with no zero-point energy unless they say so. The slab is Cu64, with its lowest 32 atoms held, in a cell of 0.90 nm² by 22.5 Å, with a dipole correction. Its k-mesh is 2×2 shifted for structures and 4×4 shifted for energies, which are extrapolated from a Gaussian smearing of 0.2 eV. Each energy had a search for lower electronic states. rev-vdW-DF2's also tested for a magnet, and the other methods have spin only where it found one. Wavenumbers are with the slab held still, so by the reduced mass the stretch of a bond to one of its atoms is too low, by up to about half where that atom is much the lighter. Reactants and products are each at their lowest found, and apart, from runs that aren't among those timed here. Free molecules and solids were relaxed in rev-vdW-DF2 too, in cells and meshes of their own, and each method has one cutoff for them and the slab. Atoms count as bonded within 1.22 times the sum of their covalent radii plus 0.1 Å, and hollows of different stacking aren't told apart.", "search": "The learned potential PET-MAD began 18 scans and 40 guesses with the bonds half made, and refined the lowest, which it also tried at 24 other places. Another learned potential climbed from 32 copies of the lowest tops. DFT tried 2 of the lowest paths, and a lower one may exist. Moves between sites and conformers are taken to be faster than the step. One calculator jumped between all these structures, which is the likely cause of any warning on its trajectory's energy.", "known_errors": ["Against 15 barriers of small molecules on Ru, Rh, Ir and NiAl, derived from measurements (three are those of functionals that match molecular beams, one of them RPBE), the mean absolute error was 0.41 eV (46% of the mean size) in rev-vdW-DF2, 0.50 (55%) in r²SCAN+rVV10, 0.35 (39%) in optB88-vdW and 0.16 (18%) in RPBE. On average rev-vdW-DF2 put the 7 from the gas 0.56 eV (77%) too low, the 5 splittings on the surface 0.29 eV (31%) too low and the 3 recombinations 0.28 eV (22%) too high. In rev-vdW-DF2, 29 differences between them of over 0.2 eV (0.87 on average) were 58% off, and 86% had the right sign. So rev-vdW-DF2 missed our pass mark (0.2 eV and 25%, with differences under 50% off and 85% right in sign). RPBE met it. Trends between faces are barely tested. No measured case had a halogen, a precursor or a large ligand, or was on Mo or a silicide.", "A random 162 steps were searched again on PET-MAD alone, about three times as hard and from another seed. In rev-vdW-DF2 its top was over 0.1 eV lower (about 14% of a typical barrier) in 24, and that much higher in 11. Only 10 of the lower ones were converged saddles that lead to the products, and those were at most 0.5 eV lower.", "As a test of the program alone, VASP made r²SCAN+rVV10 single points on the same structures for 1099 steps of smaller fragments without spin. Its barriers differed from our DFT code's by a mean 0.004 eV (0.6% of their mean size), and by at most 0.03."], "outcome": "The top is a saddle that was converged on DFT's forces, with a negative curvature along its mode. DFT relaxations from its two sides gave the structures before and after it. Those could stop at 0.05 eV/Å, so either may be a shelf and no true minimum.", "top_above_the_reactants_eV": {"rev-vdW-DF2": 1.14, "r²SCAN+rVV10": 1.03, "optB88-vdW": 1.23, "RPBE": 1.48, "range": "0.45 eV, 37% of their mean size (0.20 eV without RPBE)"}, "top_above_the_free_molecule_eV": {"rev-vdW-DF2": 0.29, "r²SCAN+rVV10": -0.04, "optB88-vdW": 0.32, "RPBE": 1.54, "range": "1.58 eV, 289% of their mean size (0.36 eV without RPBE)", "signs": "differ"}, "reaction_energy_eV": {"rev-vdW-DF2": 0.37, "r²SCAN+rVV10": 0.11, "optB88-vdW": 0.46, "RPBE": 0.77, "range": "0.66 eV, 154% of their mean size (0.35 eV without RPBE)", "signs": "agree"}, "rates": {"about": "By transition-state theory, at kT/h over the highest in free energy of the top and the two sides, with no tunnelling, diffusion or count of equivalent paths. Where two fragments meet, a constant is per site, and is to be multiplied by both coverages. The adsorbate's atoms vibrate harmonically on a rigid slab, with imaginary modes and those under 50 cm⁻¹ raised to that, which understates the entropy of what is loosely bound.", "°C": [200, 300, 400], "forward": {"rev-vdW-DF2_zero_point_change_to_the_top_eV": -0.19, "rev-vdW-DF2_prefactor_over_the_top_at_300_°C_per_s": "6.7e+11", "log10_rate_constant_per_s": {"rev-vdW-DF2": [1.7, 3.5, 4.8], "r²SCAN+rVV10": [2.8, 4.4, 5.6], "optB88-vdW": [0.7, 2.7, 4.1], "RPBE": [-2.0, 0.4, 2.2], "range": [4.8, 4.0, 3.4], "range_without_RPBE": [2.1, 1.7, 1.5]}}, "backward": {"rev-vdW-DF2_zero_point_change_to_the_top_eV": -0.06, "rev-vdW-DF2_prefactor_over_the_top_at_300_°C_per_s": "2.2e+13", "log10_rate_constant_per_s": {"rev-vdW-DF2": [5.7, 7.1, 8.1], "r²SCAN+rVV10": [4.1, 5.8, 7.0], "optB88-vdW": [5.7, 7.1, 8.1], "RPBE": [6.3, 7.6, 8.5], "range": [2.2, 1.8, 1.5], "range_without_RPBE": [1.6, 1.3, 1.1]}}, "from_the_gas": {"about": "Of an ideal gas that is trapped at every collision, and then either leaves or takes this step, on 15 sites a nm².", "collisions_per_site_and_s_at_10_Pa": [11000.0, 9700.0, 9000.0], "log10_chance_per_collision": {"rev-vdW-DF2": [-6.5, -6.1, -5.7], "r²SCAN+rVV10": [-2.9, -3.1, -3.2], "optB88-vdW": [-6.8, -6.3, -6.0], "RPBE": [-19.8, -17.0, -15.1], "range": [16.9, 13.9, 11.9], "range_without_RPBE": [3.9, 3.2, 2.8]}}}, "in_rev-vdW-DF2": {"apart": {"CH3C(CH2)NH2*": "C to 1 Cu", "CH2C(CH2)NH2*": "C to 1 Cu (×2); N to 1 Cu", "H*": "H to 3 Cu"}, "along_the_path": {"before": {"eV_against_the_top_on_the_structures_mesh": -1.05, "parting_C5–H6_Å": 1.1, "bonded": "no bond to the slab"}, "top": {"eV_against_the_top_on_the_structures_mesh": 0.0, "parting_C5–H6_Å": 1.68, "bonded": "C to 1 Cu; H to 1 Cu; N to 1 Cu"}, "after": {"eV_against_the_top_on_the_structures_mesh": -0.55, "parting_C5–H6_Å": 2.73, "bonded": "C to 1 Cu (×2); H to 3 Cu; N to 1 Cu"}}, "at_the_top": {"bonds_to_the_slab_Å": {"C1–Cu(s)": [2.14], "H6–Cu(s)": [1.67], "N9–Cu(s)": [2.24]}, "own_bonds_Å": {"C1–C4": 1.42, "C4–C5": 1.42, "C4–N9": 1.41}, "bader_charge_e": -0.17, "bader_charges_e": {"C1": -0.15, "C4": 0.33, "C5": -0.1, "N9": -1.07}, "work_function_eV": {"clean": 5.02, "with_it": 3.84}, "d_band_centre_of_the_bonded_atoms_when_clean_eV": -2.44, "largest_move_of_a_slab_atom_Å": 0.15, "wavenumbers_cm-1": "1046i 81 87 95 156 189 273 363 409 448 525 596 661 701 750 807 884 904 976 1008 1076 1287 1334 1365 1434 1465 1587 3019 3038 3100 3126 3392 3491", "structure_Å": "C1 0.00 0.00 2.26; H2 0.86 0.60 2.57; H3 -0.96 0.44 2.55; C4 0.11 -1.41 2.43; C5 -0.97 -2.31 2.53; H6 -1.12 -3.29 1.17; H7 -1.97 -1.89 2.70; H8 -0.79 -3.26 3.03; N9 1.39 -1.98 2.28; H10 1.50 -2.92 2.65; H11 2.18 -1.38 2.53; Cu(s) 0.13 0.19 0.14; Cu(s) -1.19 -2.09 0.02; Cu(s) 1.52 -2.10 0.05"}}, "notes": ["No barrier was sought between the gas and its adsorbed state."], "run_times": ["a search for a fragment's poses with the learned potential PET-MAD (75 atoms): 722 s on 16 vCPUs (Intel Xeon).", "a search for a step's saddles with the learned potential PET-MAD (75 atoms): 930 s on 16 vCPUs (Intel Xeon).", "rev-vdW-DF2 search for a saddle and its ends in our DFT code, with the learned potential PET-MAD choosing the steps (75 atoms): 382 s on 16 vCPUs (AMD EPYC).", "rev-vdW-DF2 relaxation of a slab in our DFT code (64 atoms): 33 s on 16 vCPUs (AMD EPYC).", "rev-vdW-DF2 single point on a slab in our DFT code, with a search for lower electronic states, 3 runs (64 to 75 atoms): 61 to 476 s each on 16 vCPUs (AMD EPYC, Intel Xeon).", "r²SCAN+rVV10 single point on a slab in our DFT code, with a search for lower electronic states, 2 runs (64 to 75 atoms): 156 to 209 s each on 16 vCPUs (AMD EPYC).", "optB88-vdW single point on a slab in our DFT code, with a search for lower electronic states, 2 runs (64 to 75 atoms): 49 to 51 s each on 16 vCPUs (AMD EPYC).", "RPBE single point on a slab in our DFT code, with a search for lower electronic states, 2 runs (64 to 75 atoms): 42 to 84 s each on 16 vCPUs (AMD EPYC, Intel Xeon).", "searches for saddles and their ends with a learned potential, and not DFT (75 atoms): 17 s on one shared H100.", "rev-vdW-DF2 force constants of an adsorbate by finite differences in our DFT code, 2 runs (75 atoms): 389 to 2,039 s each on 16 vCPUs (AMD EPYC, Intel Xeon)."]}